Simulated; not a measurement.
{"material": "amorphous SiO₂/largely crystalline HfO₂ with an oxide layer of 50% Mg and 50% Zr", "family": "dipole layers between amorphous silica and largely crystalline hafnia", "design": {"dopant": "Zr", "codopant": "Mg", "share": 50}, "added_cations_1e14_per_cm2": {"Mg": 3.63, "Zr": 3.63}, "method": "Learned potentials made this structure. NEP89 quenched the two films, and PET-MAD relaxed them, and then, with every mass set to 25 u, melted the middle of the stack at 5000 K, held it at 3200 K for 4.5 ps, cooled it to 1400 K in 9 ps and then to 100 K, and relaxed it. r²SCAN at 500 eV (PAW, Γ point, dipole correction) then relaxed it for up to 12 steps, towards 0.12 eV/Å. Atoms tagged 0 stayed where the potentials put them, and those tagged 2 moved as one body. The undoped stacks' and crystalline oxides' values were calculated beforehand in the DFT code, with the same PAW files. A threshold shift is the vacuum step of a blank, which is the same stack with a layer of HfO₂, less this stack's.", "check_against_measurements": "This method missed its check: for six elements, differences between mean shifts were 0.32 V off, where 0.25 was allowed and predicting no change gives 0.44. That supports a large change's direction, and not its size. The other quantities are unchecked. No measured shift was compared for Zr.", "limits": "There is no silicon channel, gate metal or fixed charge, and the layer was put at the interface by hand. The potentials have no explicit long-range electrostatics. PET-MAD's energies favour large dipoles more than r²SCAN's do, so it probably exaggerates differences between layers. The slab's free faces can set its gap. The melt's height is fixed by an assumed volume for each oxide, which the added thickness mostly repeats.", "note": "This is one small glass. Its step scatters from glass to glass by 0.6 to 1.2 V, depending on the layer, so only the mean of many is a prediction. A state's shares are as the DFT code divides it among the atoms, and another division would give other shares.", "zero_of_the_shifts": "The blank only adds HfO₂ to HfO₂, which should shift nothing, yet its vacuum step lies 0.26 ± 0.05 V from that of the stack with no layer, for an unknown cause. So the zero of these shifts is unsure by about that much, and those from the blank were mostly more negative than the measured ones. This layer's mean shift is negative from the blank and positive from the stack with no layer, so the calculation doesn't show which way it moves a threshold.", "threshold_shift_of_all_cells_V": {"mean": -0.186, "standard_error": 0.068, "cells": 127, "mean_from_the_stack_with_no_layer": 0.075}, "r2SCAN": {"vacuum_step_hafnia_less_silica_eV": -2.202, "slab_gap_eV": 3.114, "highest_filled_state_shares": {"O": 0.95, "Si": 0.03, "Hf": 0.0, "Zr": 0.0, "Mg": 0.01}, "lowest_empty_state_shares": {"O": 0.35, "Si": 0.01, "Hf": 0.21, "Zr": 0.43, "Mg": 0.0}, "threshold_shift_V": 1.057, "largest_force_left_eV_per_angstrom": 0.1, "dopants": {"Mg": {"effective_coordination_number": 3.9, "oxygen_bond_angstrom": 2.041, "share_of_its_oxygens_on_Si": 0.56, "share_of_its_oxygens_on_Hf": 0.56}, "Zr": {"effective_coordination_number": 4.87, "oxygen_bond_angstrom": 2.068, "share_of_its_oxygens_on_Si": 0.35, "share_of_its_oxygens_on_Hf": 0.59}}, "Si_O_Si_bridges": 42, "oxygens_on_one_Si": 13, "O_O_bonds": 0}, "structure_from_the_learned_potentials": {"cell_angstrom": [10.5, 10.5, 29.0], "elements": "O O O O O O O O O Si O O Si Si O Si Si Si O O O O O O O Si O O O O O Si O O O O O O O O O O Si Si Si O Si O O O Si O O O Si Si O O Si Si Si O Si O Si Si O O Si O Si Si O Hf O O Hf Hf Hf O O Hf Hf O O O O Hf O O O O Hf Hf Hf Hf Hf O O O O Hf Hf O O O Hf O Hf O O O Hf Hf O O Hf O O Hf O Hf O O O Hf Hf O O O O O O Hf O O O O O O O O O O O O Zr Zr Mg O O O Zr O O O O Mg Zr Mg O Mg O O", "tags": "01101110110101000101001000100111001000011100110111111101000100000100111121112212122111121122111111222112222212221121222222121221111122122212111111111111111111111111", "positions_angstrom": [[2.528, 2.356, 7.944], [2.775, 9.517, 10.112], [9.671, 1.439, 12.226], [9.384, 2.866, 5.672], [5.363, 9.297, 14.496], [1.187, 6.755, 15.479], [9.436, 9.314, 13.41], [5.701, 1.542, 8.33], [6.806, 2.308, 10.762], [1.849, 8.171, 10.018], [9.777, 0.232, 5.941], [2.296, 5.546, 13.317], [1.121, 2.605, 8.718], [0.522, 2.259, 11.725], [4.651, 5.591, 5.402], [5.046, 5.304, 8.556], [5.757, 1.38, 6.717], [9.2, 8.918, 9.809], [10.267, 6.33, 7.757], [7.441, 0.554, 13.06], [6.161, 8.542, 8.059], [0.676, 4.146, 8.562], [3.835, 9.975, 12.436], [8.3, 8.687, 6.39], [2.06, 7.514, 8.542], [2.782, 2.344, 6.326], [0.654, 1.2, 14.867], [6.246, 7.569, 5.616], [6.214, 5.723, 7.524], [1.507, 8.146, 13.249], [0.217, 8.374, 10.203], [2.569, 7.025, 12.716], [2.756, 3.814, 5.638], [6.211, 10.37, 6.242], [5.42, 9.068, 10.516], [10.495, 1.789, 7.877], [9.468, 9.701, 8.396], [2.093, 6.323, 6.233], [4.251, 1.66, 6.104], [4.451, 1.163, 10.464], [1.026, 2.037, 10.216], [7.859, 7.912, 9.831], [6.706, 8.83, 6.562], [8.045, 3.649, 6.258], [4.149, 10.104, 10.837], [2.595, 2.985, 14.768], [3.29, 5.213, 6.22], [9.563, 0.79, 17.651], [1.772, 1.748, 12.608], [5.309, 6.583, 9.622], [2.088, 1.57, 14.185], [5.214, 3.888, 9.424], [8.759, 9.981, 10.931], [2.458, 7.094, 11.098], [1.117, 7.121, 7.271], [9.512, 5.003, 11.595], [1.428, 1.684, 5.677], [7.371, 4.934, 5.43], [9.78, 4.975, 8.523], [1.621, 8.14, 16.119], [6.162, 5.963, 5.919], [6.855, 2.518, 6.282], [9.676, 9.382, 6.825], [8.59, 4.231, 7.698], [10.389, 1.69, 6.245], [6.2, 7.986, 9.554], [3.717, 4.89, 7.751], [0.492, 8.458, 6.58], [3.757, 9.304, 13.943], [9.241, 5.154, 10.018], [5.569, 2.275, 9.786], [8.855, 10.467, 12.451], [3.576, 9.178, 23.598], [6.948, 4.581, 18.075], [5.345, 5.947, 17.909], [8.152, 7.229, 14.649], [1.827, 2.777, 23.168], [1.828, 8.026, 23.166], [10.277, 4.305, 18.29], [7.079, 6.737, 23.534], [8.171, 4.512, 12.392], [3.576, 5.362, 22.067], [5.327, 8.025, 23.166], [1.83, 0.33, 17.801], [8.049, 0.219, 15.691], [7.145, 4.55, 16.11], [6.922, 8.288, 19.513], [0.081, 0.113, 22.067], [8.46, 2.901, 14.517], [1.584, 5.335, 17.983], [0.075, 3.928, 23.591], [5.326, 9.493, 21.778], [3.605, 4.658, 18.043], [5.364, 7.058, 19.548], [10.204, 7.421, 13.785], [8.922, 1.49, 19.44], [8.119, 5.004, 14.41], [5.99, 5.422, 14.095], [0.078, 6.738, 23.534], [3.578, 1.488, 23.54], [1.828, 4.242, 21.776], [0.162, 9.551, 18.16], [1.941, 1.496, 19.442], [8.829, 9.497, 21.774], [1.829, 1.515, 21.586], [8.83, 6.768, 21.58], [8.827, 2.775, 23.161], [0.078, 9.18, 23.592], [5.374, 10.253, 19.032], [7.074, 3.926, 23.587], [5.324, 1.514, 21.58], [7.078, 1.487, 23.531], [8.669, 7.236, 19.386], [1.592, 6.794, 19.444], [5.327, 6.765, 21.582], [4.321, 8.572, 18.94], [5.325, 2.776, 23.161], [8.826, 4.245, 21.773], [8.833, 1.517, 21.578], [0.077, 5.362, 22.066], [1.83, 6.764, 21.583], [7.077, 0.11, 22.065], [0.086, 0.237, 19.924], [3.577, 3.929, 23.594], [5.224, 0.233, 17.128], [7.076, 5.362, 22.066], [3.577, 0.111, 22.072], [0.035, 5.586, 19.952], [2.927, 3.007, 18.788], [3.009, 8.763, 15.519], [5.254, 3.502, 17.43], [3.672, 0.437, 19.927], [1.83, 9.49, 21.774], [8.828, 8.028, 23.162], [7.163, 0.493, 19.804], [3.577, 6.737, 23.538], [0.078, 1.487, 23.538], [5.325, 4.243, 21.772], [0.061, 8.121, 19.682], [7.078, 9.178, 23.591], [8.333, 3.147, 18.449], [1.757, 8.07, 17.758], [7.055, 5.626, 19.907], [8.771, 5.726, 17.977], [3.426, 5.013, 16.041], [3.496, 5.845, 19.815], [9.567, 1.822, 15.792], [5.177, 4.078, 15.379], [5.925, 7.36, 14.022], [0.145, 3.837, 11.879], [3.97, 7.641, 13.374], [0.191, 2.751, 19.455], [1.541, 4.762, 15.023], [10.089, 5.321, 14.419], [3.208, 0.42, 14.591], [5.585, 2.346, 14.555], [9.891, 6.487, 12.111], [8.7, 8.852, 15.889], [6.34, 0.558, 14.854], [7.718, 2.52, 12.398], [8.929, 8.523, 17.804], [3.344, 10.469, 16.611], [0.262, 9.043, 15.963], [0.112, 3.528, 16.439]]}, "structure_after_r2SCAN": {"cell_angstrom": [10.5, 10.5, 29.0], "elements": "O O O O O O O O O Si O O Si Si O Si Si Si O O O O O O O Si O O O O O Si O O O O O O O O O O Si Si Si O Si O O O Si O O O Si Si O O Si Si Si O Si O Si Si O O Si O Si Si O Hf O O Hf Hf Hf O O Hf Hf O O O O Hf O O O O Hf Hf Hf Hf Hf O O O O Hf Hf O O O Hf O Hf O O O Hf Hf O O Hf O O Hf O Hf O O O Hf Hf O O O O O O Hf O O O O O O O O O O O O Zr Zr Mg O O O Zr O O O O Mg Zr Mg O Mg O O", "tags": "01101110110101000101001000100111001000011100110111111101000100000100111121112212122111121122111111222112222212221121222222121221111122122212111111111111111111111111", "positions_angstrom": [[2.528, 2.356, 7.944], [2.757, 9.637, 10.033], [9.796, 1.584, 12.297], [9.384, 2.866, 5.672], [5.446, 9.6, 14.454], [1.068, 7.222, 15.45], [9.424, 9.56, 13.534], [5.701, 1.542, 8.33], [6.847, 2.348, 10.712], [1.859, 8.265, 9.973], [9.777, 0.232, 5.941], [2.238, 5.888, 13.349], [1.121, 2.605, 8.718], [0.599, 2.443, 11.743], [4.651, 5.591, 5.402], [5.046, 5.304, 8.556], [5.757, 1.38, 6.717], [9.207, 8.999, 9.845], [10.267, 6.33, 7.757], [7.483, 0.791, 13.055], [6.161, 8.542, 8.059], [0.676, 4.146, 8.562], [3.782, 10.187, 12.384], [8.3, 8.687, 6.39], [2.06, 7.514, 8.542], [2.782, 2.344, 6.326], [0.914, 1.731, 14.9], [6.246, 7.569, 5.616], [6.214, 5.723, 7.524], [1.459, 8.426, 13.127], [0.234, 8.446, 10.193], [2.585, 7.33, 12.7], [2.756, 3.814, 5.638], [6.211, 10.37, 6.242], [5.369, 9.128, 10.504], [10.495, 1.789, 7.877], [9.468, 9.701, 8.396], [2.093, 6.323, 6.233], [4.251, 1.66, 6.104], [4.443, 1.257, 10.435], [1.037, 2.088, 10.238], [7.833, 8.032, 9.909], [6.706, 8.83, 6.562], [8.045, 3.649, 6.258], [4.122, 10.206, 10.781], [2.893, 3.451, 14.749], [3.29, 5.213, 6.22], [9.602, 1.388, 17.609], [1.934, 2.157, 12.612], [5.317, 6.606, 9.616], [2.339, 2.026, 14.174], [5.218, 3.91, 9.423], [8.855, 10.083, 10.995], [2.528, 7.267, 11.088], [1.117, 7.121, 7.271], [9.488, 5.135, 11.542], [1.428, 1.684, 5.677], [7.371, 4.934, 5.43], [9.78, 4.975, 8.523], [1.602, 8.617, 16.021], [6.162, 5.963, 5.919], [6.855, 2.518, 6.282], [9.676, 9.382, 6.825], [8.59, 4.231, 7.698], [10.389, 1.69, 6.245], [6.179, 8.03, 9.567], [3.717, 4.89, 7.751], [0.492, 8.458, 6.58], [3.85, 9.622, 13.914], [9.187, 5.22, 9.977], [5.588, 2.312, 9.763], [8.893, 10.674, 12.484], [3.657, 9.931, 23.511], [7.0, 5.203, 17.956], [5.414, 6.569, 17.808], [8.151, 7.474, 14.525], [1.908, 3.531, 23.08], [1.909, 8.78, 23.078], [10.32, 4.918, 18.22], [7.16, 7.49, 23.447], [8.141, 4.678, 12.339], [3.657, 6.116, 21.98], [5.408, 8.779, 23.079], [1.928, 0.882, 17.747], [8.152, 0.666, 15.641], [7.175, 4.897, 16.033], [6.935, 8.998, 19.345], [0.162, 0.866, 21.98], [8.563, 3.239, 14.486], [1.628, 5.93, 17.928], [0.156, 4.681, 23.504], [5.407, 10.246, 21.691], [3.668, 5.281, 17.983], [5.412, 7.704, 19.435], [10.199, 7.606, 13.653], [9.003, 2.148, 19.38], [8.11, 5.294, 14.319], [5.966, 5.713, 14.03], [0.159, 7.492, 23.447], [3.66, 2.241, 23.453], [1.909, 4.995, 21.689], [0.223, 10.164, 18.068], [2.032, 2.103, 19.351], [8.911, 10.25, 21.687], [1.911, 2.268, 21.499], [8.912, 7.521, 21.492], [8.908, 3.529, 23.073], [0.159, 9.933, 23.504], [5.506, 10.824, 18.97], [7.156, 4.68, 23.5], [5.405, 2.267, 21.493], [7.16, 2.24, 23.444], [8.723, 7.869, 19.247], [1.645, 7.428, 19.35], [5.408, 7.518, 21.495], [4.327, 9.208, 18.858], [5.407, 3.53, 23.074], [8.908, 4.998, 21.685], [8.914, 2.27, 21.491], [0.158, 6.115, 21.978], [1.911, 7.517, 21.495], [7.159, 0.863, 21.978], [0.175, 0.894, 19.849], [3.658, 4.682, 23.506], [5.355, 0.698, 17.02], [7.158, 6.115, 21.978], [3.658, 0.864, 21.984], [0.05, 6.267, 19.854], [2.963, 3.636, 18.698], [3.012, 9.174, 15.411], [5.267, 4.089, 17.394], [3.792, 1.102, 19.836], [1.911, 10.244, 21.687], [8.91, 8.782, 23.075], [7.235, 1.165, 19.753], [3.658, 7.49, 23.45], [0.159, 2.24, 23.45], [5.406, 4.996, 21.684], [0.12, 8.773, 19.585], [7.159, 9.931, 23.504], [8.365, 3.821, 18.512], [1.824, 8.613, 17.654], [7.132, 6.353, 19.807], [8.806, 6.341, 17.84], [3.444, 5.548, 16.001], [3.564, 6.504, 19.741], [9.71, 2.238, 15.705], [5.121, 4.405, 15.294], [5.986, 7.663, 13.98], [0.137, 4.001, 11.831], [3.973, 7.93, 13.397], [0.268, 3.385, 19.372], [1.577, 5.169, 15.086], [10.102, 5.615, 14.389], [3.44, 0.844, 14.555], [5.751, 2.715, 14.489], [9.854, 6.635, 12.017], [8.854, 9.316, 15.664], [6.377, 0.905, 14.912], [7.663, 2.707, 12.367], [9.006, 9.09, 17.66], [3.432, 10.825, 16.608], [0.36, 9.658, 15.931], [0.201, 4.007, 16.432]]}, "run_times": ["melt and quench of 2 cells with the learned potential PET-MAD, 64 runs (164 atoms): 2,145 to 4,724 s each on 4 vCPUs (AMD EPYC, Intel Xeon).", "r²SCAN relaxation, 127 runs (164 atoms): 98 to 1,416 s each on 16 vCPUs (AMD EPYC, Intel Xeon).", "HSE06 single point, 4 runs (164 atoms): 370 to 740 s each on 16 vCPUs (AMD EPYC, Intel Xeon)."]}